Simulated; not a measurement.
{"formula": "Ga3AlN4", "space_group": "Cm", "property": "a calculation that gave no result", "of": {"calculation": "a search for hops in a learned potential", "settings": {"ion": "N", "by": "interstitial"}}, "method": {"name": "a search for hops in a learned potential, for the crystal as relaxed in r²SCAN", "program": "UPET 0.3.1, and the DFT code"}, "notes": ["The remaining notes are on the crystal's structure and ground state.", "The gap in r²SCAN is typically 20 to 30% too narrow, by our tests."], "structure": {"cell": {"a": 11.647, "b": 3.164, "c": 5.477, "beta": 118.05}, "sites": [["Ga", "2a", 0, 0, 0], ["Ga", "2a", 0.2487, 0, 0.5817], ["Ga", "2a", 0.498, 0, 0.4964], ["Al", "2a", 0.7482, 0, 0.0808], ["N", "2a", 0.1908, 0, 0.1837], ["N", "2a", 0.4379, 0, 0.7712], ["N", "2a", 0.6879, 0, 0.6937], ["N", "2a", 0.9332, 0, 0.2651]], "relaxed_in": "r²SCAN", "starting_structure": "an ordered model of a disordered alloy, made by putting other elements into a structure from the Materials Project or the Crystallography Open Database and relaxing it with the learned potential PET-OMat"}, "ground_state": {"method": "r²SCAN", "program": "dft", "energy_above_hull_meV_per_atom": 4, "magnetic_order": "none"}, "notes_on_the_results": {"notes": ["No barrier is given for interstitial N, since the search in the learned potential failed to reach the saddle of a hop that may decide the barrier, and a second search, in PET-OMat, gave no sound path either. So DFT had no sound path to calculate. The search ran in the learned potential PET-MAD, in a supercell of 72 atoms that repeats every 9.5 Å, with the crystal's lattice held. The interstitial and its saddles were then relaxed again in a cell of 288 atoms (14.0 Å), whose energies are given. The potential has no notion of charge. The interstitial can rest in several forms. Form A is at (0.65, 0.50, 0.25), with 2 Ga at 1.90 Å and 1 N at 1.31 Å. Form B, which is as low, is at (0.97, 0.14, 0.26), with 2 Ga at 1.90 Å and 1 N at 1.29 Å. Form C, which is 0.02 eV higher, is at (0.72, 0.00, 0.62), with 2 Ga at 1.91 Å and 1 N at 1.29 Å. Form D, which is 0.01 eV lower, is at (0.65, 0.14, 0.60), with 2 Ga at 1.90 Å and 1 N at 1.28 Å. Energies are counted from the interstitial's lowest form. The interstitial's lowest hops are one from form B to form B, of 0.67 Å, with its saddle at 0.56 eV; one from form D to form D, of 0.68 Å, at 0.61 eV; one from form D to form C, of 0.68 Å, at 0.63 eV; one from form D to form D, of 3.64 Å, at 2.07 eV; one from form A to form B, of 3.73 Å, at 2.10 eV. Of 40 candidate hops, 25 were followed to a saddle. As the potential relaxes them, without DFT, the hops that it followed to a saddle cross the crystal along b at 2.07 eV, which is at best an upper limit. That figure doesn't count as a value. Halfway along, and roughly relaxed by the potential in the smaller cell, 2 hops whose saddles weren't reached lie at 0.16 eV and 1.21 eV. The search broke down there, so that is no result. Their bands had their highest images at 21.87 eV and 33.50 eV when given up, which is no result either. The search was then repeated with PET-OMat as the potential. As the potential relaxes them, without DFT, the hops that it followed to a saddle cross the crystal in the (2 0 −1) plane at 2.16 eV, which is at best an upper limit. That figure doesn't count as a value. Halfway along, and roughly relaxed by the potential in the smaller cell, one hop whose saddle wasn't reached lies at 1.06 eV. The search broke down there, so that is no result. Its band had its highest image at 19.17 eV when given up, which is no result either. Every barrier, place, length and energy here, but the perfect crystal's, comes from structures that the learned potential relaxed and DFT didn't. Fixed settings of the search for hops, unless a run says otherwise: BFGS relaxes the defect's forms to 0.015 eV/Å or for 150 steps, whichever comes first. A band starts with 5 to 9 images between its ends, and has springs of 1 eV/Å² and the improved tangent. FIRE moves it to 0.3 eV/Å or for 25 steps, and then, with its top image climbing and looser limits for the others, to 0.04 eV/Å or for 80 steps. A band that passes a resting place is split there. A top image that hasn't settled is then moved on its own, by BFGS. A hop is given up if its ends relax to other places, if over 0.12 eV/Å is left on its top image, or if an atom jumps over 2.2 Å between images. In a larger cell BFGS relaxes each form and saddle to 0.01 eV/Å or for 110 steps, with a saddle kept from moving along its band. Any band still running 120 minutes into the search is stopped, and so is any relaxation at 180 minutes. Within one search, any second potential only recalculates the energies, with no atom moved, and its figures aren't given here."]}, "run_times": {"this_calculation": ["The learned potential PET-MAD, relaxations and nudged elastic bands for an interstitial's hops (73 atoms, at least 25 paths, minima and saddles relaxed again with 289 atoms): 2.0 h on 16 vCPUs (AMD EPYC).", "The learned potential PET-OMat, relaxations and nudged elastic bands for an interstitial's hops (73 atoms, at least 24 paths, minima and saddles relaxed again with 289 atoms): 83 min on 16 vCPUs (Intel Xeon).", "Together these used 55 vCPU-hours."]}}